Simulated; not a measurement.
{"title": "HF breaking the last Ge–Si back bond of (*Si)GeF₃, with H₂O as the proton's relay, on Si(111), with one H on each top Si atom", "sort": "cleavage of the last back bond", "process": "chemical etching, by neutral molecules or atoms in a vacuum, with no ions, light or solvent", "equation": "(*Si)GeF₃ + HF(g) + H₂O(g) → *SiH + GeF₄(g) + H₂O(g)", "notation": "A star marks an atom that is bound to the rest of the solid, a dot a dangling bond, and (g) one molecule or atom in the gas.", "surface": "Si(111), with one H on each top Si atom. In place of one H, a further Ge atom with F, F and F was bound to the surface.", "molecules": ["HF, hydrogen fluoride", "H₂O, water"], "series": [{"series": "A molecule breaks one of a surface atom's bonds (the etchant: HF; the surface: Si(111), with one H on each top Si atom; the site: 1; the bond: to *Si (a back bond); the atom's end groups: F₃; the atom's bonds to the solid: 1; the added atom: Ge)", "what_changes": "the proton's relay", "here": "H₂O"}, {"series": "A molecule breaks one of a surface atom's bonds (the etchant: HF; the proton's relay: H₂O; the surface: Si(111), with one H on each top Si atom; the site: 1; the bond: to *Si (a back bond); the atom's bonds to the solid: 1; the added atom: Ge)", "what_changes": "the atom's end groups", "here": "F₃"}], "method": {"slab": "The slab was cut from the bulk crystal, with 3 bilayers and an H-capped back. The lowest bilayer and its H are held. For this record DFT relaxed all but the 27 held atoms of the slab's 75 (GeSi₅₄H₁₇F₃), in a periodic cell of 11.53 by 11.53 Å at 120° (1.15 nm²) that is 27.5 Å high.", "dft": "Plane-wave PAW DFT, with a cutoff of 570 eV (around which the plane waves fade out), a 2×2 mesh of k-points shifted from Γ by 0.5 and 0.5 of a step, Gaussian smearing of 0.01 eV and a dipole correction. Each gas is one molecule in a box, at the same cutoff. Structures were converged on r²SCAN+rVV10's own forces, to 0.03 eV/Å unless a doubt says otherwise, by our optimiser, in which a learned potential only chooses the next point. Each energy is then a single point with a search for lower electronic states, magnetic ones included. The values in HSE06-D3(BJ), rev-vdW-DF2, RPBE and ωB97M-V are such single points on r²SCAN+rVV10's structures, and not those methods' own minima or saddles. RPBE has no dispersion term, so can put a state that dispersion binds, as it does a large adsorbed molecule, far too high.", "search": "Paths were searched with the potential PET-MAD (PET-MAD-S 1.6, learned from r²SCAN without spin), with D3(BJ) added. From 1 choice of reacting atoms it relaxed 156 poses with the bonds half made, tried to climb from 6 of them to saddles, and drove the bonds from 16 other starts, and found 11 paths, repeats included. 5 of the lowest paths were then tried in DFT. The record gives one that runs downhill from the gas if there is one, and otherwise the lowest, preferring those without side reactions. Each saddle has a negative curvature in DFT, and was followed down on both sides. A lower path, or another reaction altogether, may exist. Any barrier between the gas and the path's start wasn't searched for in DFT. Beside those counts, a second search from 24 new starts, with another learned potential, offered DFT two further paths. The path that is given came from it. The lowest product was also sought by a second search, from new starts.", "clusters": "A value “on a cluster” is the slab's in ωB97M-V, plus the named method's less ωB97M-V's on H12F4GeOSi4, which is cut from each structure around the reacting atoms, with H on its 9 cut bonds. A gas is its own cluster. Those runs are the DFT code's, all-electron and scalar-relativistic, with the functionals in x2c-TZVPPall with added diffuse functions, and with no counterpoise correction. CCSD(T) is on restricted Hartree–Fock orbitals, with a frozen core and frozen natural orbitals, in x2c-TZVPPall, and MP2 adds the step to x2c-QZVPPall with diffuse functions, without extrapolating. Whatever the cluster leaves out, such as most of a molecule's binding by dispersion, stays the hybrid's. As a test of the cut, the change from r²SCAN+rVV10 to ωB97M-V in the barrier differs by 0.01 eV between cluster and slab, or 1% of that value.", "zero_point_terms": "They are harmonic, from the vibrations of 13 atoms at and around the reacting bonds, with all the others held.", "warnings": "The optimiser's points go through the program's interface for dynamics, which can warn of a trajectory's energy whenever the search jumps to an unrelated structure. A real change of electronic state at a given structure shows against its single point, and is then listed as a doubt."}, "known_errors": ["Where 17 saddles from the same search were set against experiments, mostly for small molecules on silicon and metals, r²SCAN+rVV10's energy from the gas was off by 0.38 eV on average (70% of their mean size), and too low in 16. Against seven measured activation energies of eliminations from silanes, halodisilanes and germanes in the gas, r²SCAN+rVV10 with zero-point terms was off by 0.18 eV on average (8%), and missed our mark on the changes between like reactions (0.28 eV off, or about 100% of their mean size). On those molecules ωB97M-V (7%) and CCSD(T) (5%) met our marks. The highest step of one atom's removal didn't predict the measured activation energies of eight whole etches of Si and SiO₂, and missed our mark. Three of those, all by halogens or their atoms, had a stage for which no path to a stable product was found, and the other five were off by 0.8 eV on average (about 80%).", "In a random 44 steps with a whole barrier, a harder search from another seed moved that by a mean 0.04 eV (3%), and lowered no highest saddle by over 0.05 eV, but in two it found only a barrier 0.3 or 0.5 eV (5 or 48%) higher. Of eight with a partial or stray path, it lowered one by 1.05 eV (75% of those barriers' mean). Of 11 with no barrier, it gave a saddle in one. ", "Energies are electronic ones, extrapolated to no smearing, with no zero-point, thermal or entropy terms and no spin–orbit coupling. They hold for this slab and coverage, and the slab's size wasn't varied for this case."], "reacting_bonds": {"mechanism_searched": "The reacting Ge atom gains F, and the Si atom from which it parts gains H. The proton goes by way of H₂O, which takes it and gives up one of its own.", "site_and_mechanism": "by a relay", "bonds_to_form": ["Ge72–F76", "O78–H77", "Si46–H79"], "bonds_to_break": ["F76–H77", "O78–H79", "Ge72–Si46"]}, "outcome": "One saddle was found on the path.", "values": [{"quantity": "barrier", "definition": "The energy of the saddle less that of the adsorbed complex. The path itself starts 0.09 eV above the latter, and no barrier between those two was calculated.", "eV": {"r²SCAN+rVV10": 1.82, "CCSD(T) on a cluster": 2.35, "HSE06-D3(BJ)": 2.13, "rev-vdW-DF2": 1.93, "RPBE": 2.31, "ωB97M-V": 2.22}, "agreement": "The slab's 4 methods with dispersion span 0.40 eV, or 22% of r²SCAN+rVV10's value.", "zero_point_term_to_add_eV": {"r²SCAN+rVV10": -0.13}}, {"quantity": "saddle's energy from the gas", "definition": "The energy of the saddle less that of the reactants apart. It's negative where the saddle lies below the gas's level.", "eV": {"r²SCAN+rVV10": 0.83, "CCSD(T) on a cluster": 1.49, "HSE06-D3(BJ)": 1.26, "rev-vdW-DF2": 1.03, "RPBE": 1.96, "ωB97M-V": 1.31}, "agreement": "The slab's 4 methods with dispersion agree on the sign, and span 0.48 eV, or 58% of r²SCAN+rVV10's value. RPBE, without dispersion, has the same sign as r²SCAN+rVV10.", "zero_point_term_to_add_eV": {"r²SCAN+rVV10": 0.05}}, {"quantity": "reverse barrier", "definition": "The energy of the saddle less that of the path's end.", "eV": {"r²SCAN+rVV10": 1.28, "CCSD(T) on a cluster": 1.78, "HSE06-D3(BJ)": 1.41, "rev-vdW-DF2": 1.18, "RPBE": 1.76, "ωB97M-V": 1.65}, "agreement": "The slab's 4 methods with dispersion span 0.47 eV, or 37% of r²SCAN+rVV10's value.", "zero_point_term_to_add_eV": {"r²SCAN+rVV10": -0.08}}, {"quantity": "adsorption energy", "definition": "The energy of the adsorbed complex less that of the reactants apart. It's negative where the gas binds, before it reacts. Only places near the reacting sites were searched.", "eV": {"r²SCAN+rVV10": -0.99, "CCSD(T) on a cluster": -0.86, "HSE06-D3(BJ)": -0.87, "rev-vdW-DF2": -0.9, "RPBE": -0.35, "ωB97M-V": -0.91}, "agreement": "The slab's 4 methods with dispersion agree on the sign, and span 0.12 eV, or 12% of r²SCAN+rVV10's value. RPBE, without dispersion, has the same sign as r²SCAN+rVV10.", "zero_point_term_to_add_eV": {"r²SCAN+rVV10": 0.18}}, {"quantity": "reaction energy", "definition": "The energy of the products apart less that of the reactants apart. It's negative where the step releases energy. The surface after was relaxed from this path's end, and may not be in its lowest form.", "eV": {"r²SCAN+rVV10": 0.31, "CCSD(T) on a cluster": 0.29, "HSE06-D3(BJ)": 0.54, "rev-vdW-DF2": 0.46, "RPBE": 0.16, "ωB97M-V": 0.35}, "agreement": "The slab's 4 methods with dispersion agree on the sign, and span 0.23 eV, or 74% of r²SCAN+rVV10's value. RPBE, without dispersion, has the same sign as r²SCAN+rVV10.", "zero_point_term_to_add_eV": {"r²SCAN+rVV10": 0.01}}, {"quantity": "reaction energy before anything leaves", "definition": "The energy of the path's end less that of the reactants apart.", "eV": {"r²SCAN+rVV10": -0.46, "CCSD(T) on a cluster": -0.29, "HSE06-D3(BJ)": -0.15, "rev-vdW-DF2": -0.15, "RPBE": 0.2, "ωB97M-V": -0.34}, "agreement": "The slab's 4 methods with dispersion agree on the sign, and span 0.31 eV, or 67% of r²SCAN+rVV10's value. RPBE, without dispersion, has the opposite sign to r²SCAN+rVV10.", "zero_point_term_to_add_eV": {"r²SCAN+rVV10": 0.13}}, {"quantity": "desorption energy of what leaves", "definition": "The energy of the products apart less that of the path's end. It includes the surface's relaxation afterwards, and no barrier to it was searched for.", "eV": {"r²SCAN+rVV10": 0.77, "CCSD(T) on a cluster": 0.58, "HSE06-D3(BJ)": 0.69, "rev-vdW-DF2": 0.61, "RPBE": -0.04, "ωB97M-V": 0.69}, "agreement": "The slab's 4 methods with dispersion agree on the sign, and span 0.16 eV, or 21% of r²SCAN+rVV10's value. RPBE, without dispersion, has the opposite sign to r²SCAN+rVV10.", "zero_point_term_to_add_eV": {"r²SCAN+rVV10": -0.12}}], "rate_constants": {"about": "log₁₀ of rates in s⁻¹ over one saddle at one site, by harmonic transition-state theory. Each takes its method's energies, and r²SCAN+rVV10's quantum vibrations of the atoms that the zero-point terms cover, with those under 50 cm⁻¹ raised to that. The spread is that of the methods with dispersion. It isn't the whole error, since tunnelling, other paths, anharmonic motion and the other atoms' entropy are left out. None is given where a barrier is too low for the theory, or from a molecule that the method binds by under 3kT. They haven't been checked against measurements, and aren't rates of growth or etching.", "tables": [{"of": "From the adsorbed complex over the saddle. The molecule can desorb instead, so this doesn't rank gases by how readily they react.", "rates": [{"celsius": 25, "log10_per_second": {"r²SCAN+rVV10": -17.4, "CCSD(T) on a cluster": -26.3, "HSE06-D3(BJ)": -22.6, "rev-vdW-DF2": -19.1, "RPBE": -25.7, "ωB97M-V": -24.2}, "spread_in_decades": 8.9}, {"celsius": 250, "log10_per_second": {"r²SCAN+rVV10": -5.2, "CCSD(T) on a cluster": -10.3, "HSE06-D3(BJ)": -8.2, "rev-vdW-DF2": -6.2, "RPBE": -9.9, "ωB97M-V": -9.1}, "spread_in_decades": 5.1}, {"celsius": 600, "log10_per_second": {"r²SCAN+rVV10": 1.3, "CCSD(T) on a cluster": -1.8, "HSE06-D3(BJ)": -0.5, "rev-vdW-DF2": 0.7, "RPBE": null, "ωB97M-V": -1.0}, "spread_in_decades": 3.1}]}, {"of": "Backwards from the path's end over the saddle. The molecule can desorb instead, so this doesn't rank gases by how readily they react.", "rates": [{"celsius": 25, "log10_per_second": {"r²SCAN+rVV10": -8.5, "CCSD(T) on a cluster": -17.0, "HSE06-D3(BJ)": -10.7, "rev-vdW-DF2": -6.7, "RPBE": null, "ωB97M-V": -14.7}, "spread_in_decades": 10.3}, {"celsius": 250, "log10_per_second": {"r²SCAN+rVV10": 0.2, "CCSD(T) on a cluster": -4.6, "HSE06-D3(BJ)": -1.0, "rev-vdW-DF2": 1.2, "RPBE": null, "ωB97M-V": -3.3}, "spread_in_decades": 5.8}, {"celsius": 600, "log10_per_second": {"r²SCAN+rVV10": 4.9, "CCSD(T) on a cluster": 2.0, "HSE06-D3(BJ)": 4.1, "rev-vdW-DF2": 5.5, "RPBE": null, "ωB97M-V": 2.8}, "spread_in_decades": 3.5}]}]}, "notes": ["A separate search over sites and conformers found no product of this equation alone that lies more than 0.05 eV below this path's."], "states": {"about": "All of these are r²SCAN+rVV10's, unless a key names another method. An atom's number is its place in the cell, and a bonded neighbour is any atom within about 1.3 times the sum of the covalent radii, which at a saddle can be a mere contact. Energies count from the surface before the step, with any arriving gas far away. An imaginary wavenumber is from DFT's curvature along a direction that the optimiser's model gave, so its size is a lower limit. Stiff vibrations are the harmonic ones above 1300 cm⁻¹, of the atoms around the reacting bonds alone. Bader's charges are left out where their basins were doubtful, and on a slab with covalent bonds between like atoms, where their signs can mislead. Löwdin's are on another scale, and are too positive by the electrons that their orbitals miss, as their mean shows. A slab's gap and edges are those of the whole thin slab at its k-points, surface states and underside included, so they aren't the material's own. Those points omit Γ, so they can overstate even the slab's gap, and serve only to compare states. Where a molecule has no bound empty level, its LUMO is a state of its box. The dipole is the whole cell's, and is positive where its positive end is on top.", "in_order": [{"state": "the surface before the step", "is": "a minimum", "lengths_Å": {"Ge72–Si46": 2.37}, "bonded_neighbours_Å": {"Si46": "Si43 2.34, Si45 2.34, Si37 2.34, Ge72 2.37", "Ge72": "F75 1.72, F74 1.72, F73 1.72, Si46 2.37"}, "loewdin_charges_e": {"Si46": -0.01, "Ge72": 1.5, "mean of all atoms": 0.04}, "gap_eV": {"r²SCAN+rVV10": 1.42, "HSE06-D3(BJ)": 1.85}, "band_edges_from_the_vacuum_eV": {"r²SCAN+rVV10": {"highest_filled": -5.95, "lowest_empty": -4.53}, "HSE06-D3(BJ)": {"highest_filled": -6.21, "lowest_empty": -4.36}}, "dipole_e_Å": -0.57}, {"state": "the first arriving gas", "is": "a molecule of HF", "lengths_Å": {"F76–H77": 0.92}, "stiff_vibrations_per_cm": [4095], "bonded_neighbours_Å": {"F76": "H77 0.92", "H77": "F76 0.92"}, "loewdin_charges_e": {"F76": -0.46, "H77": 0.53, "mean of all atoms": 0.04}, "homo_lumo_gap_eV": {"r²SCAN+rVV10": 9.73, "HSE06-D3(BJ)": 10.74}}, {"state": "the second arriving gas", "is": "a molecule of H₂O", "lengths_Å": {"O78–H79": 0.96}, "stiff_vibrations_per_cm": [1643, 3811, 3912], "bonded_neighbours_Å": {"O78": "H79 0.96, H80 0.96", "H79": "O78 0.96"}, "loewdin_charges_e": {"O78": -0.73, "H79": 0.43, "mean of all atoms": 0.04}, "homo_lumo_gap_eV": {"r²SCAN+rVV10": 7.22, "HSE06-D3(BJ)": 7.97}}, {"state": "the adsorbed complex", "is": "a minimum off the path, the lowest that was found with the gas whole, which may lie at another site", "energy_eV": -0.99, "lengths_Å": {"O78–H77": 1.51, "F76–H77": 0.98, "O78–H79": 0.97, "H80–F73": 1.99, "H79–F75": 2.04}, "stiff_vibrations_per_cm": [1672, 2973, 3728, 3783], "bonded_neighbours_Å": {"F73": "Ge72 1.74", "F75": "Ge72 1.74", "F76": "H77 0.98", "H77": "F76 0.98", "O78": "H79 0.97, H80 0.97", "H79": "O78 0.97", "H80": "O78 0.97"}, "loewdin_charges_e": {"F73": -0.48, "F75": -0.48, "F76": -0.51, "H77": 0.46, "O78": -0.66, "H79": 0.43, "H80": 0.43, "mean of all atoms": 0.04}, "gap_eV": {"r²SCAN+rVV10": 1.42, "HSE06-D3(BJ)": 1.84}, "dipole_e_Å": -0.39}, {"state": "the path's start", "is": "a minimum", "energy_eV": -0.9, "lengths_Å": {"Ge72–F76": 2.54, "O78–H77": 1.48, "Si46–H79": 5.61, "F76–H77": 0.99, "O78–H79": 0.96, "Ge72–Si46": 2.38}}, {"state": "the saddle", "is": "a saddle", "energy_eV": 0.83, "lengths_Å": {"Ge72–F76": 1.78, "O78–H77": 0.98, "Si46–H79": 1.82, "F76–H77": 3.45, "O78–H79": 1.34, "Ge72–Si46": 2.59}, "angles_deg": {"H77–F76–Ge72": 79, "Si46–Ge72–F76": 83, "F76–H77–O78": 76, "H79–O78–H77": 107, "O78–H79–Si46": 159, "Ge72–Si46–H79": 53}, "imaginary_wavenumber_per_cm": 970, "stiff_vibrations_per_cm": [1574, 3397, 3550], "bonded_neighbours_Å": {"Si46": "H79 1.82, Si37 2.35, Si43 2.36, Si45 2.39, Ge72 2.59", "Ge72": "F73 1.72, F75 1.76, F74 1.78, F76 1.78, Si46 2.59", "F76": "Ge72 1.78", "H77": "O78 0.98", "O78": "H77 0.98, H80 0.99", "H79": "Si46 1.82"}, "loewdin_charges_e": {"Si46": 0.01, "Ge72": 1.66, "F76": -0.51, "H77": 0.42, "O78": -0.56, "H79": 0.19, "mean of all atoms": 0.04}, "gap_eV": {"r²SCAN+rVV10": 1.43, "HSE06-D3(BJ)": 1.86}, "dipole_e_Å": -0.35}, {"state": "the path's end", "is": "a minimum", "energy_eV": -0.46, "lengths_Å": {"Ge72–F76": 1.72, "O78–H77": 0.97, "Si46–H79": 1.49, "F76–H77": 2.4, "O78–H79": 4.05, "Ge72–Si46": 4.29}, "stiff_vibrations_per_cm": [1616, 2190, 3591, 3806], "bonded_neighbours_Å": {"Si46": "H79 1.49, Si45 2.34, Si37 2.34, Si43 2.35", "Ge72": "F74 1.70, F75 1.71, F73 1.71, F76 1.72, O78 2.18", "F76": "Ge72 1.72", "H77": "O78 0.97", "O78": "H80 0.97, H77 0.97, Ge72 2.18", "H79": "Si46 1.49"}, "loewdin_charges_e": {"Si46": 0.17, "Ge72": 1.95, "F76": -0.48, "H77": 0.42, "O78": -0.62, "H79": -0.05, "mean of all atoms": 0.04}, "gap_eV": {"r²SCAN+rVV10": 1.42, "HSE06-D3(BJ)": 1.85}, "dipole_e_Å": -0.23, "other_bonds_since_the_reactants": "Ge72–O78 formed"}, {"state": "the surface after the step", "is": "a minimum", "lengths_Å": {"Si46–H79": 1.5}, "stiff_vibrations_per_cm": [2145], "bonded_neighbours_Å": {"Si46": "H79 1.50, Si45 2.35, Si37 2.35, Si43 2.35", "H79": "Si46 1.50"}, "loewdin_charges_e": {"Si46": 0.15, "H79": -0.05, "mean of all atoms": 0.04}, "gap_eV": {"r²SCAN+rVV10": 1.42, "HSE06-D3(BJ)": 1.85}, "band_edges_from_the_vacuum_eV": {"r²SCAN+rVV10": {"highest_filled": -5.04, "lowest_empty": -3.62}, "HSE06-D3(BJ)": {"highest_filled": -5.27, "lowest_empty": -3.43}}, "dipole_e_Å": 0.0}, {"state": "the first leaving gas", "is": "a molecule of GeF₄", "lengths_Å": {"Ge72–F76": 1.69}, "bonded_neighbours_Å": {"Ge72": "F75 1.69, F73 1.69, F74 1.69, F76 1.69", "F76": "Ge72 1.69"}, "loewdin_charges_e": {"Ge72": 2.04, "F76": -0.45, "mean of all atoms": 0.05}, "homo_lumo_gap_eV": {"r²SCAN+rVV10": 8.29, "HSE06-D3(BJ)": 9.84}}, {"state": "the second leaving gas", "is": "a molecule of H₂O", "lengths_Å": {"O78–H77": 0.96}, "stiff_vibrations_per_cm": [1641, 3813, 3912], "bonded_neighbours_Å": {"H77": "O78 0.96", "O78": "H80 0.96, H77 0.96"}, "loewdin_charges_e": {"H77": 0.43, "O78": -0.73, "mean of all atoms": 0.04}, "homo_lumo_gap_eV": {"r²SCAN+rVV10": 7.22, "HSE06-D3(BJ)": 7.97}}]}, "structures": {"about": "Positions in Å of the reacting groups and the atoms that hold them, with the vacuum along +z. The minima and saddles are r²SCAN+rVV10's. The slab is periodic in its plane, so two bonded atoms may be printed a cell apart.", "the path's start": "Si37 5.79 5.55 13.77; Si43 1.88 5.57 13.82; Si45 3.85 2.20 13.77; Si46 3.84 4.44 14.47; Ge72 4.14 4.23 16.82; F73 3.19 3.19 17.81; F74 5.68 3.40 16.94; F75 4.54 5.60 17.83; F76 1.95 5.49 17.03; H77 2.08 6.16 17.73; O78 2.51 7.09 18.80; H79 2.46 8.02 18.56; H80 3.45 6.85 18.78", "the saddle": "Si37 5.80 5.54 13.79; Si43 1.89 5.53 13.79; Si45 3.84 2.19 13.83; Si46 3.85 4.46 14.55; Ge72 3.85 3.44 16.93; F73 3.84 1.77 17.35; F74 5.61 3.49 16.72; F75 3.87 4.35 18.43; F76 2.09 3.53 16.75; H77 2.92 6.88 16.81; O78 3.77 6.42 16.97; H79 3.81 5.38 16.12; H80 3.72 5.92 17.82", "the path's end": "Si37 5.77 5.55 13.78; Si43 1.92 5.54 13.79; Si45 3.84 2.21 13.75; Si46 3.85 4.42 14.53; Ge72 3.77 5.78 18.60; F73 3.85 4.14 19.09; F74 5.24 5.87 17.74; F75 3.70 6.52 20.14; F76 2.32 5.71 17.69; H77 3.01 7.98 17.29; O78 3.65 7.87 18.01; H79 3.86 4.36 16.01; H80 3.32 8.38 18.76"}, "run_times": ["relaxations with the learned potential PET-MAD and D3(BJ) (75 atoms): 46 s on 8 vCPUs (AMD EPYC).", "r²SCAN+rVV10 relaxation, with the learned potential PET-MAD choosing the steps, 11 runs (72 to 80 atoms): 27 to 383 s each on 16 vCPUs (AMD EPYC, Intel Xeon).", "r²SCAN+rVV10 single point, with a search for lower electronic states, 14 runs (72 to 80 atoms): 57 to 187 s each on 16 vCPUs (AMD EPYC, AMD EPYC 9755, Intel Xeon).", "search for the step's paths with the learned potential PET-MAD and D3(BJ) (80 atoms): 2,541 s on 16 vCPUs (AMD EPYC).", "starts for a second search with the learned potential PET-MAD and D3(BJ) (80 atoms): 149 s on 8 vCPUs (Intel Xeon).", "searches for saddles and their ends with a learned potential, and not DFT (80 atoms): 418 s on one shared H100.", "single points on a second search's paths with the learned potential PET-MAD and D3(BJ) (80 atoms): 91 s on 4 vCPUs (Intel Xeon).", "r²SCAN+rVV10 relaxation of a molecule in the DFT code, with the learned potential PET-MAD choosing the steps, 5 runs (2 to 5 atoms): 11 to 38 s each on 8 vCPUs (AMD EPYC, AMD EPYC 9755).", "r²SCAN+rVV10 single point of a molecule in the DFT code, with a search for lower electronic states, 5 runs (2 to 5 atoms): 12 to 41 s each on 8 vCPUs (AMD EPYC, AMD EPYC 9755).", "r²SCAN+rVV10 search for saddles and their ends in the DFT code, with the learned potential PET-MAD choosing the steps (80 atoms): 817 s on 16 vCPUs (AMD EPYC).", "search for the lowest product with the learned potential PET-MAD and D3(BJ), 2 runs (77 to 80 atoms): 101 to 137 s each on 16 vCPUs (AMD EPYC).", "first guesses at the step's saddles with the learned potential PET-MAD and D3(BJ) (77 atoms): 207 s on 16 vCPUs (AMD EPYC).", "relaxations with a learned potential, and not DFT (72 atoms): 12 s on one shared H100.", "checks of the proposed structures with the learned potential PET-MAD and D3(BJ) (77 atoms): 33 s on 8 vCPUs (AMD EPYC).", "rev-vdW-DF2 single point of a molecule in the DFT code, with a search for lower electronic states, 4 runs (2 to 5 atoms): 9 to 20 s each on 8 vCPUs (AMD EPYC, AMD EPYC 9755, Intel Xeon).", "RPBE single point of a molecule in the DFT code, with a search for lower electronic states, 4 runs (2 to 5 atoms): 6 to 11 s each on 8 vCPUs (AMD EPYC, AMD EPYC 9755).", "HSE06-D3(BJ) single point of a molecule in the DFT code, with a search for lower electronic states, 4 runs (2 to 5 atoms): 12 to 20 s each on 8 vCPUs (AMD EPYC, AMD EPYC 9755).", "ωB97M-V single point of a molecule in the DFT code, with a search for lower electronic states, 4 runs (2 to 5 atoms): 30 to 75 s each on 8 vCPUs (AMD EPYC, AMD EPYC 9755).", "rev-vdW-DF2 single point, with a search for lower electronic states (75 atoms): 67 s on 16 vCPUs (AMD EPYC).", "RPBE single point, with a search for lower electronic states (75 atoms): 88 s on 16 vCPUs (Intel Xeon).", "HSE06-D3(BJ) single point, with a search for lower electronic states (75 atoms): 687 s on 16 vCPUs (Intel Xeon 6975P-C).", "ωB97M-V single point, with a search for lower electronic states (75 atoms): 1,854 s on 16 vCPUs (Intel Xeon).", "rev-vdW-DF2 single points on 4 structures in the DFT code, with a search for lower electronic states (80 atoms): 153 s on 16 vCPUs (AMD EPYC).", "RPBE single points on 4 structures in the DFT code, with a search for lower electronic states (80 atoms): 143 s on 16 vCPUs (AMD EPYC).", "HSE06-D3(BJ) single points on 4 structures in the DFT code, with a search for lower electronic states (80 atoms): 1,025 s on 16 vCPUs (AMD EPYC).", "ωB97M-V single points on 4 structures in the DFT code, with a search for lower electronic states (80 atoms): 10,878 s on 16 vCPUs (Intel Xeon).", "r²SCAN+rVV10 force constants by finite differences in the DFT code, 5 runs (72 to 80 atoms): 379 to 1,888 s each on 16 vCPUs (Intel Xeon).", "r²SCAN+rVV10 force constants by finite differences in the DFT code, 4 runs (2 to 5 atoms): 25 to 125 s each on 8 vCPUs (AMD EPYC, AMD EPYC 9755, Intel Xeon).", "single points of a molecule or a capped cluster in HSE06-D3(BJ), ωB97M-V, r²SCAN+rVV10, in a triple-zeta basis, in the DFT code, 9 runs (2 to 22 atoms): 3 to 31 s each on 8 vCPUs (AMD EPYC).", "CCSD(T) of a molecule or a capped cluster in a triple-zeta basis, with MP2 in a quadruple-zeta one, in the DFT code (17 atoms): 172 s on 16 vCPUs (AMD EPYC).", "CCSD(T) of a molecule or a capped cluster in a triple-zeta basis, with MP2 in a quadruple-zeta one, in the DFT code, 5 runs (2 to 14 atoms): 4 to 48 s each on 8 vCPUs (AMD EPYC).", "CCSD(T) of a molecule or a capped cluster in a triple-zeta basis, with MP2 in a quadruple-zeta one, in the DFT code, 3 runs (22 atoms): 94 to 213 s each on 32 vCPUs (AMD EPYC, Intel Xeon)."]}